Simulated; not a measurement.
{"formula": "CePd2As2", "space_group": "I4/mmm", "property": "surface energy and work function", "of": {"face": "(1 0 1)", "termination": "As, with Pd at 0.52 Å beneath it as cut"}, "method": {"name": "r²SCAN on a slab", "program": "dft", "known_error": "In our r²SCAN tests on four faces of Fe and Ni, work functions were 0.25 to 1.0 eV too low, and Fe's mean surface energy matched measurement; other magnets' are untested."}, "notes": ["The slab was started in the crystal's magnetic order, and no other was tried at the face.", "Its f electrons can settle in other orbitals than the crystal's, which isn't checked directly. In our tests that moved a metal's surface energy by about 0.1 J/m², and made an oxide's far too high.", "The surface stress is rough: in our test on one face of a metal, it went from 0.8 to 1.9 N/m with the mesh and the thickness.", "The moments are sizes, for each element's outermost atoms, however deep those lie. Each is within a sphere whose radius is about 0.4 of its atom's shortest bond, so a change in that bond at the face changes the value by that alone.", "The slab is bare and stoichiometric. A learned potential (PET-OMat) chose its cut and starting positions, from which r²SCAN relaxed it. A reconstruction may have been missed, and no other thickness was tried.", "The remaining notes are on the crystal's structure and ground state.", "A real form can lie above another if it is made at high pressure or temperature. DFT can also misrank two forms, as r²SCAN puts rutile above anatase, and hcp Co above bcc.", "r²SCAN leaves the 4f electron of trivalent Ce at the Fermi level, which can make an insulator a metal. A partly filled 4f shell has several states in r²SCAN, and a calculation can end in one that is up to 0.1 eV per atom above the lowest.", "r²SCAN can give a metal moments that are too large, or that the real one lacks, and can choose the wrong order."], "caution": "Some of these results are doubtful; see the notes after them.", "values": {"surface_energy_J_per_m2": 1.03, "work_function_eV": 4.73, "tensile_surface_stress_averaged_over_directions_N_per_m": 1.0, "outer_atoms_move_out_from_slab_middle_A": {"As": -0.05}, "moment_within_spheres_of_topmost_atoms_μB": {"Ce": 1.0}, "their_moment_within_spheres_in_the_crystal_μB": {"Ce": 0.94}}, "structure": {"cell": {"a": 4.273, "c": 10.521}, "sites": [["Ce", "2a", 0, 0, 0], ["Pd", "4d", 0, 0.5, 0.25], ["As", "4e", 0, 0, 0.3812]], "relaxed_in": "r²SCAN", "starting_structure": "a calculated one from the Materials Project", "slab": {"atoms": 15, "thickness_A": 11.9, "surface_cell": {"a": 4.27, "b": 6.07, "gamma": 110.6}}}, "ground_state": {"method": "r²SCAN", "program": "dft", "energy_above_hull_meV_per_atom": 28, "magnetic_order": "ferromagnetic", "kind_of_order_is_decided_in_this_method": false}, "notes_on_the_results": {"notes": ["Those differ slightly, which adds to the error of any difference between the runs, and can by itself fail a check.", "The cut breaks 16.5 Ce–As (3.27 Å), 8.2 Ce–Pd (3.39 Å), 8.2 Pd–As (2.54 Å), 8.2 Pd–Pd (3.02 Å) and 4.1 As–As (2.50 Å) bonds per nm², for the two new faces together.", "Another cut of this face gives 0.97 J/m², as the mean of its two sides.", "The remaining notes are on the crystal's structure and ground state.", "Another structure of this formula, one built by analogy with a form of CeNi₂As₂, in space group P4/nmm, lies 24 meV per atom below the crystal.", "The magnetic order is undecided, since the lowest states are too close to rank with confidence.", "The magnetic order is in doubt, since the runs that ranked the orders may have filled the orbitals differently."]}, "run_times": {"this_property": ["The learned potential PET-OMat, first guess at the structure, which DFT may not use (5 atoms): 7 s on 4 vCPUs (AMD EPYC).", "The learned potential PET-OMat, screening and relaxations of candidate slabs, 3 runs (at most 96 atoms): from 30 s (1 face) to 3.4 min (13 faces) on 16 vCPUs (AMD EPYC), summing to 4.9 min.", "r²SCAN relaxation in a fixed cell, 2 runs (20 atoms, spin-polarised, cell with vacuum): 99 s (36 k-points, 5 steps) and 4.3 min (45 k-points, 6 steps) on 16 vCPUs (Intel Xeon).", "r²SCAN single point, 3 runs (spin-polarised): from 89 s (20 atoms, 81 k-points, cell with vacuum) to 6.5 min (5 atoms, 2,184 k-points) on 16 vCPUs (Intel Xeon), summing to 11 min.", "r²SCAN relaxation in a fixed cell, 3 runs (spin-polarised, cell with vacuum): from 7.3 min (20 atoms, 36 k-points, 5 steps) to 32 min (15 atoms, 81 k-points, 6 steps) on 16 vCPUs (Intel Xeon), summing to 56 min.", "r²SCAN single point (20 atoms, 81 k-points, spin-polarised, cell with vacuum): 3.2 min on 16 vCPUs (Intel Xeon).", "r²SCAN single point, 4 runs (spin-polarised): from 14 min (15 atoms, 169 k-points, cell with vacuum) to 23 min (10 atoms, 1,053 k-points) on 32 vCPUs (Intel Xeon), summing to 69 min.", "r²SCAN single point, with its SCF unconverged, 3 runs (spin-polarised): from 8.8 min (5 atoms, 2,873 k-points) to 13 min (15 atoms, 169 k-points, cell with vacuum) on 16 vCPUs (Intel Xeon), summing to 32 min.", "Together these used 67 vCPU-hours.", "These runs were for 5 cuts of its faces together."]}}